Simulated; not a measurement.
{"formula": "SrZnF4", "space_group": "I4_1/a", "property": "Seebeck coefficient against doping and temperature", "of": {"carriers": "electrons"}, "method": {"name": "Boltzmann equation at a constant relaxation time, on r²SCAN's bands with spin–orbit coupling", "program": "The DFT code and BoltzTraP2 26.3.1"}, "notes": ["BoltzTraP2 interpolated the bands from 81 k-points that symmetry leaves distinct, and misses further points near the edges by about 1 meV.", "Each mass is that of one parabolic band with as many electrons and the same conductivity or Seebeck coefficient.", "The values without an axis are for grains of all orientations side by side.", "While one sign of carrier conducts, the coefficient depends on how the relaxation time changes with energy, and not on its length. The second set of values has scattering in proportion to the density of states, which in doped crystals missed measurements by more, nearly always falling short, and sometimes had the wrong sign.", "The highest power factor is sought among the dopings of 10¹⁷ to 10²¹ per cm³ that give the coefficient the carriers' own sign, and leave the Fermi level within 0.5 eV of the gap.", "Doping only moves the Fermi level in the static crystal's bands, which is crude at 10²¹ per cm³. Phonon drag and polarons are left out, and whether the crystal can be so doped or so heated isn't calculated.", "The remaining notes are on the crystal's structure and ground state.", "The gap of a halide in r²SCAN is typically 25 to 35% too narrow, by our tests."], "caution": "Some of these results are doubtful; see the notes after them.", "values": {"net_doping_per_cm3": [1e+18, 1e+19, 1e+20, 1e+21], "seebeck_coefficient_microvolt_per_K": {"300 K": [-419, -227, -76, null], "600 K": [-509, -313, -136, null], "900 K": [-562, -365, -179, null]}, "seebeck_coefficient_with_scattering_by_density_of_states_microvolt_per_K": {"300 K": [-370, -184, -51, null], "600 K": [-461, -267, -98, null], "900 K": [-513, -317, -136, null]}, "seebeck_coefficient_by_axis_microvolt_per_K": {"a": {"300 K": [-419, -227, -76, null], "600 K": [-509, -313, -135, null], "900 K": [-562, -365, -179, null]}, "c": {"300 K": [-419, -227, -76, null], "600 K": [-509, -313, -136, null], "900 K": [-563, -365, -179, null]}}, "conductivity_over_relaxation_time_1e18_per_ohm_m_s": {"300 K": [0.049, 0.49, 4.8, null], "600 K": [0.048, 0.48, 4.7, null], "900 K": [0.047, 0.47, 4.6, null]}, "conductivity_over_relaxation_time_by_axis_1e18_per_ohm_m_s": {"a": {"300 K": [0.05, 0.5, 4.8, null], "600 K": [0.049, 0.49, 4.8, null], "900 K": [0.048, 0.47, 4.7, null]}, "c": {"300 K": [0.049, 0.49, 4.7, null], "600 K": [0.048, 0.48, 4.7, null], "900 K": [0.047, 0.47, 4.6, null]}}, "fermi_level_above_the_conduction_band_bottom_eV": {"300 K": [-0.06, 0.01, 0.13, null], "600 K": [-0.18, -0.05, 0.12, null], "900 K": [-0.31, -0.13, 0.09, null]}, "conductivity_mass_in_electron_masses": {"300 K": [0.57, 0.57, 0.59, null], "600 K": [0.58, 0.58, 0.6, null], "900 K": [0.6, 0.6, 0.61, null]}, "seebeck_mass_in_electron_masses": {"300 K": [0.56, 0.56, 0.57, null], "600 K": [0.56, 0.57, 0.57, null], "900 K": [0.57, 0.57, 0.57, null]}, "highest_power_factor_over_relaxation_time_1e10_W_per_m_K2_s": {"300 K": 3.1, "600 K": 8.7, "900 K": 16}, "doping_at_that_power_factor_per_cm3": {"300 K": 4e+19, "600 K": 1e+20, "900 K": 2e+20}, "seebeck_coefficient_at_that_power_factor_microvolt_per_K": {"300 K": -129, "600 K": -133, "900 K": -136}, "gap_of_these_bands_eV": 5.91}, "structure": {"origin_choice": 2, "cell": {"a": 5.445, "c": 11.635}, "sites": [["Sr", "4a", 0, 0.25, 0.125], ["Zn", "4b", 0, 0.25, 0.625], ["F", "16f", 0.1638, -0.0036, 0.7103]], "relaxed_in": "r²SCAN", "starting_structure": "a measured one from the Crystallography Open Database"}, "ground_state": {"method": "r²SCAN", "program": "dft", "energy_above_hull_meV_per_atom": 17, "magnetic_order": "none"}, "notes_on_the_results": {"notes": ["The bands have a gap of 5.91 eV, against a gap of 5.91 eV without spin–orbit coupling.", "Within 0.3 eV of their bottom, the conduction bands have minima at Γ (one valley).", "A null Seebeck coefficient at one doping is where the Fermi level would lie over 0.5 eV beyond the gap, which wasn't calculated."], "on_the_method": {"known_error": "In our only tests with gaps over 1 eV in r²SCAN, on three oxides and TiCoSb, whose gaps reach 2.2 eV, it fell short of all 14 measured coefficients, typically by a third."}}, "run_times": {"this_property": ["r²SCAN+SOC single point with band energies, 3 runs (12 atoms, 75 k-points): from 11 s (bands at 18 k-points) to 13 s (bands at 48 k-points) on 16 vCPUs (AMD EPYC), summing to 36 s.", "BoltzTraP2, band interpolation and Boltzmann transport (12 atoms, 16 bands, 81 irreducible k-points): 10 s on 4 vCPUs (AMD EPYC).", "BoltzTraP2, band interpolation and search for valleys (12 atoms, 16 bands, 81 irreducible k-points): 4 s on 4 vCPUs (AMD EPYC).", "Together these used 11 vCPU-minutes."]}}